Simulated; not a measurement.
{"formula": "SrGa2Ge2O8", "space_group": "P2_1/c", "property": "point defect", "of": {"defect": "Al on Ge's site", "site": ["Ge", "4e", 0.0618, 0.0799, 0.7428]}, "method": {"name": "HSE06 supercell at one k-point, with the atoms held where r²SCAN left them after a search in PBEsol, and corrected for its size", "program": "VASP 6.6.1, with our DFT code for the band gap and the permittivities, and pydefect 0.10.1 for the correction", "known_error": "Only two deep acceptors' levels were checked, which were 0.06 and 0.13 eV deeper than measured; it binds localised holes less deeply than our study in r²SCAN, by up to 2 eV in the widest gaps."}, "notes": ["Charges from +1 to −1 were calculated, in a supercell of 104 atoms whose images lie 12.5 Å apart. There, at one mean-value k-point, away from Γ, VASP relaxed nine defect structures with PBEsol, and then, with r²SCAN, the best at each charge that the defect held. A relaxation stops, often at its first step in the second functional, once it is predicted to gain under 4 meV more in the first or 8 meV in the second, and that gain is counted. One that runs out of steps may have up to 50 meV left. The size correction (after Kumagai and Oba) uses a static permittivity of 7.0 to 7.6 by axis. Of two sites it is on the one that is lowest at a charge of −1, by 0.13 eV in PBEsol. Its other charges were started only there, and on another site its levels may differ.", "Only the nearest neighbours are listed, so longer bonds may be left out.", "The remaining notes are on the crystal's structure and ground state.", "The gap in r²SCAN is typically 20 to 30% too narrow, by our tests."], "caution": "Some of these results are doubtful; see the notes after them.", "structure": {"cell": {"a": 8.592, "b": 9.694, "c": 9.214, "beta": 90.51}, "sites": [["Sr", "4e", 0.2499, 0.0869, 0.1152], ["Ga", "4e", 0.069, 0.6934, 0.0532], ["Ga", "4e", 0.4329, 0.0762, 0.7348], ["Ge", "4e", 0.0618, 0.0799, 0.7428], ["Ge", "4e", 0.4411, 0.6986, 0.0575], ["O", "4e", 0.0166, 0.0789, 0.3089], ["O", "4e", 0.0666, 0.6271, 0.6183], ["O", "4e", 0.0697, 0.1976, 0.6001], ["O", "4e", 0.2448, 0.075, 0.8292], ["O", "4e", 0.2614, 0.6348, 0.0022], ["O", "4e", 0.4243, 0.1981, 0.5843], ["O", "4e", 0.433, 0.6296, 0.6174], ["O", "4e", 0.4809, 0.0917, 0.3055]], "relaxed_in": "r²SCAN", "starting_structure": "a measured one from the Crystallography Open Database"}, "values": {"host_band_gap_eV": 5.15, "stable_charges": [0, -1], "further_charges_may_be_stable": true, "transition_levels": [{"charges": "0/-1", "above_valence_band_eV": 1.29, "below_conduction_band_eV": 3.86}]}, "ground_state": {"method": "r²SCAN", "program": "our DFT code", "energy_above_hull_meV_per_atom": 0, "magnetic_order": "none"}, "notes_on_the_results": {"notes": ["VASP then ran HSE06 on two of the defect's structures and on the perfect cell, with the atoms held. Those are the states that were stable in r²SCAN or might become so, and the hybrid hasn't tested any other charge. The valence-band top is the perfect cell's highest level, moved by r²SCAN's step from its k-point to the true top, and the gap of 5.1 eV is HSE06's by our DFT code.", "As the Fermi level rises through the gap, the defect's charge goes from 0 to −1. (0/−1) lies 1.29 eV above the valence-band top and 3.86 eV below the conduction-band bottom. No positive state was found to be stable in the gap (but no starting structure put a second hole into the first one's distortion).", "Counting from the valence-band top, the study from r²SCAN's energies, in the same gap, has (0/−1) at 2.05 eV. That study's energy at a charge of 0 isn't plain r²SCAN's, whose self-interaction tends to spread a carrier. The trapped hole's energy is taken from its orbital, as calculated in the same structure without that carrier.", "At a charge of −1, it has 4 O at 1.75 Å, where Ge had 4 O at 1.75 Å. At a charge of 0, with one unpaired electron and 79% of the atoms' spin on one O, it has 4 O at 1.71 to 1.84 Å, where Ge had 4 O at 1.75 Å.", "With self-interaction taken out, the study in r²SCAN traps a hole 2.05 eV from the valence-band top, at a charge of 0. Methods can differ by half an eV or more on such a carrier, even on one structure.", "HSE06 often makes so wide a gap too narrow, by a few tenths of an eV or, in the widest, by over 2 eV, so levels may lie further from one edge or both than is given, and one just inside the true gap may be missed."]}, "run_times": {"this_property": ["Our DFT code, r²SCAN single point (52 atoms, 16 k-points): 18 s on 16 vCPUs (AMD EPYC).", "Our DFT code, HSE06 single point (52 atoms, 8 k-points): 2.4 min on 32 vCPUs (AMD EPYC).", "Our DFT code, r²SCAN single point with band energies (52 atoms, 36 k-points, bands at 4 k-points): 25 s on 16 vCPUs (AMD EPYC).", "Our DFT code, r²SCAN DFPT Γ-point phonons, permittivity and Born charges with their ground state (52 atoms, 16 k-points, further k-points of its own for the field's response): 5.2 min on 16 vCPUs (AMD EPYC).", "pydefect, finite-size charge corrections, 19 runs: 2 to 3 s each on 4 vCPUs (AMD EPYC), summing to 44 s.", "Its runs, timed or not, include those on the perfect crystal, and the semilocal search for the defect's structures."]}}